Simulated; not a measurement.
{"formula": "FrKN4", "space_group": "I4_1/amd", "property": "band gap", "method": {"name": "HSE06, without phonons or spin–orbit coupling", "program": "dft", "known_error": "In our tests HSE06 left no gap in two magnets that are measured to have one of about 1 eV or more."}, "notes": ["The calculation keeps the crystal's symmetry, so it could miss a gap that needs orbitals or charges to order, or atoms to pair.", "The remaining notes are on the crystal's structure and ground state.", "Nearly all the compounds of Fr from which the hull is built are copies of like elements' compounds, so a missing competing phase is likelier than usual.", "r²SCAN can give a metal moments that are too large, or that the real one lacks, and can choose the wrong order."], "caution": "Some of these results are doubtful; see the notes after them.", "structure": {"origin_choice": 2, "cell": {"a": 6.67, "c": 12.595}, "sites": [["Fr", "4a", 0, 0.75, 0.125], ["K", "4b", 0, 0.25, 0.375], ["N", "16h", 0, 0.1627, 0.6111]], "relaxed_in": "r²SCAN", "starting_structure": "a guess, made by putting other elements into another crystal's structure, with its cell estimated from like compounds, by learned potentials and a fit to DFT's volumes"}, "values": {"band_gap_eV": 0.0, "sizes_of_the_largest_moments_within_atomic_spheres_μB": {"N": 0.15}}, "ground_state": {"method": "r²SCAN", "program": "dft", "energy_above_hull_meV_per_atom": 7, "band_gap_eV": 0.0, "band_gap_with_spin_orbit_eV": 0.0, "magnetic_order": "ferromagnetic", "kind_of_order_is_decided_in_this_method": false}, "notes_on_the_results": {"notes": ["It isn't counted as a half-metal in HSE06: the minority spin has a gap of 6.88 eV, but the Fermi level lies at or beyond its upper edge.", "HSE06's run for the gap ends with other moments than the ground state's: the net moment per formula unit goes from 1.62 to 1.99 μB.", "The remaining notes are on the crystal's structure and ground state.", "The magnetic order is undecided, since a rougher run with opposed spins, which are slight within the atomic spheres, ended near or below parallel spins and wasn't followed up."]}, "run_times": {"this_property": ["HSE06 single point with band energies (12 atoms, 75 k-points, bands at 8 k-points, spin-polarised): 59 s on 32 vCPUs (Intel Xeon)."]}}